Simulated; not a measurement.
{"formula": "ZrSe2S", "space_group": "P2_1/m", "property": "refractive index and optical absorption", "method": {"name": "r²SCAN+rVV10 by independent particles, moved to HSE06's gap, without excitons, local fields, phonons or spin–orbit coupling", "program": "dft", "known_error": "In our tests on 54 crystals with direct gaps over 1.2 eV, it missed the refractive index measured below the gap by 3% on average, while Abbe numbers were about a quarter too high, and absorption near the edge was often only half the measured."}, "notes": ["Local fields would lower the index and the absorption most for light polarised perpendicular to its layers. In our tests on four layered semiconductors, that index less the one within the layers was 0.2 to 0.6 too high, so a large birefringence may be half the real one, and a small one many times too small or of the wrong sign.", "The onsets share the error of HSE06's gap. In our tests on 150 semiconductors to which it gave 1 to 4 eV, HSE06 missed the measured gap by 0.3 eV on average, and was up to about 1 eV too narrow in ionic ones.", "Coordinates of k are in the reciprocal axes of the conventional cell."], "caution": "Some of these results are doubtful; see the notes after them.", "values": {"refractive_index_at_long_wavelengths": 2.99, "electronic_permittivity": 8.94, "refractive_index_at_589_nm": 3.36, "refractive_index_at_589_nm_by_polarisation": {"nearly perpendicular to the ab plane": 3.1, "along b": 3.39, "at 7° from a": 3.65}, "birefringence_at_long_wavelengths": 0.387, "birefringence_at_589_nm": 0.541, "abbe_number": null, "onset_of_direct_absorption_at_1_per_μm_eV": 1.78, "onset_above_band_gap_eV": 0.5, "onset_of_direct_absorption_at_10_per_μm_eV": 2.01, "direct_absorption_at_589_nm_per_μm": 10, "efficiency_of_an_ideal_solar_cell_0.5_μm_thick_by_direct_absorption_percent": 19.6}, "structure": {"cell": {"a": 5.348, "b": 3.731, "c": 9.308, "beta": 97.83}, "sites": [["Zr", "2e", 0.2093, 0.25, 0.3384], ["Se", "2e", 0.6317, 0.25, 0.8476], ["Se", "2e", 0.7345, 0.25, 0.4441], ["S", "2e", 0.0372, 0.25, 0.8178]], "relaxed_in": "r²SCAN+rVV10", "starting_structure": "a calculated one from the Open Quantum Materials Database"}, "ground_state": {"method": "r²SCAN+rVV10", "program": "dft", "energy_above_hull_meV_per_atom": 40, "magnetic_order": "none"}, "notes_on_the_results": {"notes": ["Every transition is moved up by 0.39 eV, which makes the least direct gap 1.38 eV, as in HSE06. The band gap in HSE06 is 1.27 eV, and without phonons nothing is absorbed between the two.", "The transition across r²SCAN+rVV10's least direct gap, at a point near k = (0.03, 0, −0.22), is forbidden or nearly so: its Kane energy 2|p|²/m is under 0.01 eV. The first transition at that point whose mean Kane energy is 1 eV or more lies 0.50 eV higher.", "Direct absorption that is under 1 per μm, but can still matter in a thick piece, begins at the least direct gap of 1.38 eV.", "Some polarisation reaches 1 per μm at 1.77 eV, and at 2.03 eV all of them do, a spread of 0.26 eV. The first polarisation lies along b and the last at 5° from c, 90° apart.", "Up to 8 eV, the mean ε₂, smoothed, has peaks of 3.3 at 2.3 eV and 13 at 5.0 eV.", "Light of 589 nm lies above the direct gap, so the index there is the real part of a complex one, which we haven't tested and which can change fast with the wavelength. The mean index doesn't rise from 656 nm to 486, where it is 3.55 and 3.24, so it has no Abbe number.", "Sunlight (AM1.5G) offers 36.5 mA/cm² above the band gap of 1.27 eV, of which a film 500 nm thick on a mirror, with no reflection at its front, absorbs 22.0 by direct transitions. With only the radiative loss of a perfect absorber with that gap, a film's efficiency would be 19.6%.", "Spin–orbit coupling, which is left out, narrows the band gap by 0.05 eV, and may move the onsets by as much.", "The remaining notes are on the crystal's structure and ground state.", "The crystal lies 40 meV per atom above another structure of this formula, one from OQMD in space group P2_1/m too but with its atoms arranged differently.", "At its size, the gap in r²SCAN+rVV10 is typically 20 to 40% too narrow, by our tests, and can be under half the real one."]}, "run_times": {"this_property": ["HSE06 single point with band energies (8 atoms, 80 k-points, bands at 5 k-points): 28 s on 16 vCPUs (AMD EPYC).", "r²SCAN+rVV10 single point with independent-particle optics, 2 runs (8 atoms, 180 k-points): 21 s (1 k-point for the optics, 23 empty bands) and 9.4 min (45 empty bands) on 4 vCPUs (AMD EPYC).", "Together these used 47 vCPU-minutes."]}}